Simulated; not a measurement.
{"formula": "Ir2TiSi", "space_group": "Cmcm", "property": "Bader charges", "method": {"name": "r²SCAN, with Bader's analysis of the density", "program": "our DFT code", "known_error": "In our tests on over 100 crystals, our DFT code's and VASP's mean charges of an element differed by 0.01 e in the median, and by about 0.3 e at most, in perchlorates, where our DFT code's match a calculation with all the electrons."}, "notes": ["A Bader charge is not an oxidation state: in a salt it's usually smaller, and in an alloy it also counts how the atoms share the space.", "Our own script averages the atoms' charges, and gives any maximum of the density on a bond between two like atoms of a non-metal or metalloid to those atoms.", "Electrons between the atoms, as in an electride, count as an atom's unless the density has a maximum there.", "The values leave out spin–orbit coupling."], "caution": "The crystal's structure or ground state is in some doubt; see the notes after the results.", "values": {"mean_charges_e": {"Ir": -1.29, "Ti": 1.58, "Si": 1.01}, "mean_basin_volumes_Å3": {"Ir": 19.1, "Ti": 8.9, "Si": 9.6}}, "structure": {"cell": {"a": 2.935, "b": 10.921, "c": 7.072}, "sites": [["Ir", "8f", 0, 0.129, 0.042], ["Ti", "4c", 0, 0.4737, 0.25], ["Si", "4c", 0, 0.7498, 0.25]], "relaxed_in": "r²SCAN", "starting_structure": "a calculated one from the Alexandria database"}, "ground_state": {"method": "r²SCAN", "program": "our DFT code", "energy_above_hull_meV_per_atom": 65, "magnetic_order": "antiferromagnetic", "kind_of_order_is_decided_in_this_method": false}, "notes_on_the_results": {"notes": ["The remaining notes are on the crystal's structure and ground state.", "The magnetic order is undecided, since the lowest states are too close to rank with confidence. DFT often gives a metal weak moments that the real one lacks, so this one's may not be real."]}, "run_times": {"this_property": ["Our DFT code, r²SCAN single point with Bader charges (16 atoms, 450 k-points, spin-polarised): 59 s on 16 vCPUs (AMD EPYC)."]}}